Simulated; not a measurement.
{"material": "amorphous SiO₂/largely crystalline HfO₂ with an oxide layer of 50% La and 50% Zr", "family": "dipole layers between amorphous silica and largely crystalline hafnia", "design": {"dopant": "Zr", "codopant": "La", "share": 50}, "added_cations_1e14_per_cm2": {"La": 3.63, "Zr": 3.63}, "method": "Learned potentials made this structure. NEP89 quenched the two films, and PET-MAD relaxed them, and then, with every mass set to 25 u, melted the middle of the stack at 5000 K, held it at 3200 K for 4.5 ps, cooled it to 1400 K in 9 ps and then to 100 K, and relaxed it. r²SCAN at 500 eV (PAW, Γ point, dipole correction) then relaxed it for up to 12 steps, towards 0.12 eV/Å. Atoms tagged 0 stayed where the potentials put them, and those tagged 2 moved as one body. The undoped stacks' and crystalline oxides' values were calculated beforehand in the DFT code, with the same PAW files. A threshold shift is the vacuum step of a blank, which is the same stack with a layer of HfO₂, less this stack's.", "check_against_measurements": "This method missed its check: for six elements, differences between mean shifts were 0.32 V off, where 0.25 was allowed and predicting no change gives 0.44. That supports a large change's direction, and not its size. The other quantities are unchecked. No measured shift was compared for Zr.", "limits": "There is no silicon channel, gate metal or fixed charge, and the layer was put at the interface by hand. The potentials have no explicit long-range electrostatics. PET-MAD's energies favour large dipoles more than r²SCAN's do, so it probably exaggerates differences between layers. The slab's free faces can set its gap. The melt's height is fixed by an assumed volume for each oxide, which the added thickness mostly repeats.", "note": "This is one small glass. Its step scatters from glass to glass by 0.6 to 1.2 V, depending on the layer, so only the mean of many is a prediction. A state's shares are as the DFT code divides it among the atoms, and another division would give other shares.", "zero_of_the_shifts": "The blank only adds HfO₂ to HfO₂, which should shift nothing, yet its vacuum step lies 0.26 ± 0.05 V from that of the stack with no layer, for an unknown cause. So the zero of these shifts is unsure by about that much, and those from the blank were mostly more negative than the measured ones.", "threshold_shift_of_all_cells_V": {"mean": -0.437, "standard_error": 0.067, "cells": 128, "mean_from_the_stack_with_no_layer": -0.173}, "r2SCAN": {"vacuum_step_hafnia_less_silica_eV": -1.57, "slab_gap_eV": 4.062, "highest_filled_state_shares": {"Si": 0.03, "O": 0.95, "Hf": 0.0, "La": 0.02, "Zr": 0.01}, "lowest_empty_state_shares": {"Si": 0.0, "O": 0.45, "Hf": 0.55, "La": 0.0, "Zr": 0.0}, "threshold_shift_V": 0.03, "largest_force_left_eV_per_angstrom": 0.088, "dopants": {"La": {"effective_coordination_number": 5.89, "oxygen_bond_angstrom": 2.452, "share_of_its_oxygens_on_Si": 0.58, "share_of_its_oxygens_on_Hf": 0.5}, "Zr": {"effective_coordination_number": 5.0, "oxygen_bond_angstrom": 2.055, "share_of_its_oxygens_on_Si": 0.44, "share_of_its_oxygens_on_Hf": 0.39}}, "Si_O_Si_bridges": 39, "oxygens_on_one_Si": 18, "O_O_bonds": 0}, "structure_from_the_learned_potentials": {"cell_angstrom": [10.5, 10.5, 30.0], "elements": "Si O Si O O O O Si Si Si O Si Si O O O O O Si O O O Si Si O O Si O O Si Si O Si O O O O O Si O O Si O O O O O Si Si O O O O Si Si O O O O O O Si Si O O O O Si O Si O O O Hf Hf O Hf Hf O Hf Hf O O O O O O O O O Hf Hf Hf O O O O O O O Hf Hf Hf Hf O O O O Hf O O O Hf O O Hf O O O O O Hf O O O O O Hf O O O O Hf O Hf Hf Hf Hf O O O O O Hf O La Zr O O La Zr Zr O O La O O O La O Zr O O O O O", "tags": "1111100100001101100111010101011000010011100001010010110000011100101110112221112112112111112221111212111212121111121222121121221211121111121112211111111111111111111111", "positions_angstrom": [[6.394, 7.091, 9.843], [0.447, 7.566, 11.274], [1.09, 3.582, 10.823], [8.802, 4.496, 17.504], [4.633, 2.29, 10.347], [4.228, 0.771, 6.311], [3.615, 0.023, 8.666], [1.299, 7.622, 12.656], [8.544, 1.323, 6.427], [1.654, 8.799, 6.932], [7.317, 7.693, 6.408], [6.32, 3.353, 6.463], [7.554, 6.03, 12.192], [7.099, 3.157, 10.517], [10.498, 6.438, 8.852], [0.773, 8.647, 13.742], [8.76, 6.219, 11.123], [3.289, 8.769, 6.762], [4.272, 9.977, 7.281], [7.055, 8.442, 10.373], [0.428, 5.009, 11.11], [5.528, 9.829, 19.135], [1.027, 1.058, 6.143], [5.782, 3.081, 9.506], [3.034, 5.487, 8.328], [5.996, 2.142, 12.755], [7.544, 6.204, 7.051], [2.395, 6.924, 18.288], [8.376, 9.32, 8.292], [7.256, 2.982, 12.13], [7.254, 7.786, 14.903], [3.107, 3.1, 7.437], [0.102, 6.146, 7.273], [7.594, 2.522, 5.879], [7.888, 10.376, 6.011], [0.529, 0.655, 12.808], [9.104, 5.886, 6.744], [1.35, 9.315, 8.473], [0.312, 0.871, 11.215], [9.768, 0.073, 10.265], [6.255, 6.252, 11.252], [2.081, 4.222, 7.973], [1.308, 1.248, 7.748], [0.946, 4.78, 6.965], [2.177, 1.953, 5.364], [5.757, 2.572, 15.764], [8.712, 1.345, 8.072], [6.845, 9.802, 11.277], [7.343, 9.203, 7.012], [6.665, 4.953, 6.471], [8.48, 2.272, 12.889], [1.139, 9.95, 5.884], [5.311, 9.783, 11.812], [4.138, 5.715, 9.438], [8.544, 0.18, 9.196], [5.803, 9.532, 7.403], [6.145, 2.661, 7.942], [0.892, 7.412, 6.623], [7.179, 6.339, 8.63], [7.62, 6.958, 13.522], [1.481, 3.546, 9.291], [10.258, 6.34, 10.484], [2.012, 0.276, 8.86], [4.918, 3.121, 5.626], [3.365, 5.523, 10.815], [10.025, 1.533, 5.782], [1.75, 0.702, 10.404], [10.006, 5.048, 16.409], [5.272, 4.595, 9.289], [3.613, 2.255, 6.137], [4.85, 7.171, 9.328], [7.21, 0.415, 10.107], [2.042, 9.57, 22.787], [9.048, 7.898, 23.917], [0.309, 5.462, 22.309], [3.429, 3.673, 17.96], [9.054, 2.585, 21.7], [8.986, 2.355, 17.528], [9.058, 4.472, 22.814], [1.985, 7.737, 20.108], [5.558, 8.002, 20.255], [7.299, 6.654, 24.045], [2.0, 9.709, 19.029], [7.291, 0.99, 21.49], [5.547, 1.506, 23.491], [0.818, 9.376, 16.241], [1.703, 1.668, 15.417], [3.222, 9.11, 14.924], [4.604, 6.656, 13.695], [3.738, 8.8, 20.562], [3.79, 0.171, 23.324], [7.291, 0.17, 23.336], [5.546, 7.907, 23.91], [3.782, 0.977, 21.478], [3.785, 6.135, 20.347], [8.789, 7.308, 18.302], [5.558, 1.827, 19.708], [3.801, 9.093, 24.627], [9.16, 9.916, 18.478], [9.049, 1.502, 23.507], [9.657, 8.621, 16.918], [1.704, 10.369, 14.436], [3.69, 0.217, 19.556], [3.809, 5.465, 22.307], [7.444, 8.898, 20.441], [2.048, 1.506, 23.489], [0.3, 6.342, 20.393], [2.038, 7.0, 22.11], [7.278, 5.959, 18.171], [3.806, 3.536, 21.284], [8.992, 1.779, 19.683], [5.917, 4.463, 17.919], [2.052, 2.58, 21.674], [5.559, 4.479, 22.804], [9.059, 1.804, 15.639], [0.288, 0.168, 23.334], [5.54, 6.999, 22.105], [3.799, 6.652, 24.048], [0.264, 1.48, 17.822], [0.294, 9.088, 24.636], [7.779, 9.99, 12.557], [7.282, 0.334, 19.544], [7.288, 9.091, 24.636], [2.029, 1.746, 19.664], [2.058, 4.476, 22.806], [0.299, 6.648, 24.054], [7.306, 3.552, 21.29], [7.314, 5.463, 22.307], [0.215, 8.922, 20.458], [3.965, 5.841, 16.305], [3.702, 1.132, 17.635], [5.548, 9.571, 22.775], [3.97, 5.598, 18.292], [0.272, 1.012, 21.494], [2.001, 2.341, 17.325], [9.147, 7.72, 20.242], [5.551, 2.58, 21.694], [2.045, 7.902, 23.916], [6.042, 8.822, 14.591], [0.73, 3.986, 16.742], [0.297, 3.553, 21.267], [9.052, 6.995, 22.109], [9.042, 9.566, 22.79], [0.348, 0.336, 19.557], [3.326, 0.485, 13.207], [7.305, 0.69, 14.406], [3.987, 2.127, 12.256], [7.213, 1.429, 17.74], [2.201, 3.322, 11.98], [2.181, 7.265, 15.883], [3.286, 5.527, 12.722], [5.294, 2.462, 17.678], [4.158, 3.871, 13.463], [10.413, 6.633, 16.5], [5.707, 4.781, 15.05], [2.85, 7.909, 12.238], [8.4, 8.85, 15.428], [10.445, 2.47, 11.1], [10.428, 2.938, 14.0], [5.56, 7.019, 18.504], [4.391, 8.772, 13.298], [9.445, 4.714, 14.95], [7.072, 6.65, 16.09], [1.501, 6.168, 13.487], [7.298, 4.523, 12.785], [7.419, 6.141, 20.245]]}, "structure_after_r2SCAN": {"cell_angstrom": [10.5, 10.5, 30.0], "elements": "Si O Si O O O O Si Si Si O Si Si O O O O O Si O O O Si Si O O Si O O Si Si O Si O O O O O Si O O Si O O O O O Si Si O O O O Si Si O O O O O O Si Si O O O O Si O Si O O O Hf Hf O Hf Hf O Hf Hf O O O O O O O O O Hf Hf Hf O O O O O O O Hf Hf Hf Hf O O O O Hf O O O Hf O O Hf O O O O O Hf O O O O O Hf O O O O Hf O Hf Hf Hf Hf O O O O O Hf O La Zr O O La Zr Zr O O La O O O La O Zr O O O O O", "tags": "1111100100001101100111010101011000010011100001010010110000011100101110112221112112112111112221111212111212121111121222121121221211121111121112211111111111111111111111", "positions_angstrom": [[6.369, 7.112, 9.804], [0.374, 7.562, 11.256], [1.069, 3.578, 10.799], [8.804, 4.498, 17.321], [4.603, 2.325, 10.302], [4.228, 0.771, 6.311], [3.615, 0.023, 8.666], [1.255, 7.628, 12.607], [8.544, 1.323, 6.427], [1.654, 8.799, 6.932], [7.317, 7.693, 6.408], [6.32, 3.353, 6.463], [7.522, 6.027, 12.108], [7.097, 3.174, 10.457], [10.498, 6.438, 8.852], [0.738, 8.64, 13.709], [8.715, 6.176, 11.034], [3.289, 8.769, 6.762], [4.272, 9.977, 7.281], [7.027, 8.458, 10.336], [0.399, 4.997, 11.101], [5.55, 9.763, 18.883], [1.027, 1.058, 6.143], [5.766, 3.105, 9.477], [3.034, 5.487, 8.328], [5.987, 2.143, 12.674], [7.544, 6.204, 7.051], [2.41, 6.869, 18.075], [8.376, 9.32, 8.292], [7.245, 2.984, 12.061], [7.211, 7.822, 14.754], [3.107, 3.1, 7.437], [0.102, 6.146, 7.273], [7.594, 2.522, 5.879], [7.888, 10.376, 6.011], [0.504, 0.645, 12.764], [9.104, 5.886, 6.744], [1.35, 9.315, 8.473], [0.299, 0.868, 11.179], [9.764, 0.047, 10.254], [6.21, 6.267, 11.201], [2.081, 4.222, 7.973], [1.308, 1.248, 7.748], [0.946, 4.78, 6.965], [2.177, 1.953, 5.364], [5.768, 2.509, 15.556], [8.712, 1.345, 8.072], [6.814, 9.824, 11.22], [7.343, 9.203, 7.012], [6.665, 4.953, 6.471], [8.479, 2.283, 12.792], [1.139, 9.95, 5.884], [5.271, 9.852, 11.708], [4.138, 5.734, 9.421], [8.544, 0.18, 9.196], [5.803, 9.532, 7.403], [6.145, 2.661, 7.942], [0.892, 7.412, 6.623], [7.179, 6.339, 8.63], [7.614, 6.985, 13.403], [1.484, 3.539, 9.28], [10.227, 6.322, 10.461], [2.012, 0.276, 8.86], [4.918, 3.121, 5.626], [3.347, 5.539, 10.786], [10.025, 1.533, 5.782], [1.747, 0.707, 10.398], [10.016, 5.049, 16.245], [5.272, 4.621, 9.26], [3.613, 2.255, 6.137], [4.831, 7.195, 9.28], [7.198, 0.44, 10.069], [2.049, 9.487, 22.528], [9.055, 7.816, 23.658], [0.316, 5.379, 22.05], [3.46, 3.612, 17.794], [9.06, 2.511, 21.452], [8.997, 2.357, 17.35], [9.065, 4.389, 22.555], [1.992, 7.684, 19.872], [5.573, 7.946, 20.017], [7.306, 6.57, 23.786], [2.021, 9.65, 18.806], [7.293, 0.919, 21.242], [5.553, 1.423, 23.232], [0.809, 9.426, 16.147], [1.713, 1.709, 15.259], [3.214, 9.143, 14.842], [4.601, 6.705, 13.587], [3.755, 8.735, 20.323], [3.796, 0.088, 23.065], [7.297, 0.087, 23.076], [5.553, 7.824, 23.651], [3.786, 0.902, 21.226], [3.795, 6.055, 20.108], [8.759, 7.283, 18.072], [5.56, 1.754, 19.467], [3.808, 9.01, 24.368], [9.14, 9.881, 18.275], [9.056, 1.419, 23.248], [9.657, 8.593, 16.713], [1.683, 10.38, 14.362], [3.718, 0.149, 19.302], [3.816, 5.382, 22.048], [7.454, 8.84, 20.22], [2.055, 1.423, 23.23], [0.305, 6.271, 20.139], [2.044, 6.917, 21.851], [7.266, 5.932, 17.938], [3.813, 3.458, 21.034], [8.987, 1.737, 19.46], [5.927, 4.419, 17.632], [2.06, 2.504, 21.424], [5.566, 4.396, 22.545], [9.086, 1.824, 15.48], [0.295, 0.085, 23.075], [5.546, 6.916, 21.846], [3.805, 6.568, 23.789], [0.256, 1.458, 17.616], [0.301, 9.005, 24.376], [7.752, 9.982, 12.493], [7.304, 0.263, 19.295], [7.295, 9.008, 24.377], [2.043, 1.691, 19.412], [2.065, 4.393, 22.547], [0.306, 6.565, 23.795], [7.31, 3.482, 21.031], [7.321, 5.38, 22.048], [0.214, 8.853, 20.192], [3.919, 5.743, 16.091], [3.708, 1.082, 17.397], [5.555, 9.488, 22.516], [3.984, 5.538, 18.069], [0.286, 0.934, 21.238], [2.005, 2.326, 17.167], [9.149, 7.651, 20.005], [5.559, 2.502, 21.446], [2.052, 7.819, 23.657], [6.003, 8.856, 14.469], [0.725, 3.981, 16.582], [0.305, 3.478, 21.01], [9.058, 6.912, 21.85], [9.049, 9.483, 22.531], [0.364, 0.272, 19.304], [3.311, 0.465, 13.121], [7.303, 0.709, 14.335], [3.979, 2.121, 12.197], [7.235, 1.382, 17.505], [2.156, 3.302, 11.969], [2.212, 7.271, 15.727], [3.284, 5.547, 12.684], [5.301, 2.405, 17.459], [4.155, 3.879, 13.367], [10.433, 6.633, 16.339], [5.745, 4.754, 14.893], [2.791, 7.948, 12.173], [8.373, 8.868, 15.272], [10.421, 2.46, 11.044], [10.464, 2.964, 13.861], [5.541, 6.973, 18.272], [4.35, 8.833, 13.186], [9.448, 4.748, 14.784], [7.031, 6.671, 15.922], [1.482, 6.173, 13.427], [7.26, 4.527, 12.712], [7.408, 6.083, 20.004]]}, "run_times": ["melt and quench of 2 cells with the learned potential PET-MAD, 64 runs (166 atoms): 2,901 to 5,282 s each on 4 vCPUs (AMD EPYC, Intel Xeon).", "r²SCAN relaxation, 128 runs (166 atoms): 140 to 1,942 s each on 16 vCPUs (AMD EPYC, Intel Xeon).", "HSE06 single point, 4 runs (166 atoms): 425 to 568 s each on 16 vCPUs (AMD EPYC)."]}